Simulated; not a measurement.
{"formula": "Mn2Ni5Sn", "space_group": "Pbam", "property": "Mössbauer parameters", "of": {"nucleus": "119Sn"}, "method": {"name": "r²SCAN", "program": "dft", "known_error": "In our tests its isomer shifts missed 27 measured ones by 0.12 mm/s on average, and its splittings were typically a quarter off, and too large for tin(II)."}, "notes": ["The parameters are for atoms at rest. Velocities are for the γ ray of 23.87 keV. The splitting has the sign of eQVzz, for the excited level's tabulated quadrupole moment Q of −132 mb (Stone, IAEA, INDC(NDS)-0833, 2021).", "The hyperfine field rests on the calculated magnetic order, leaves out its orbital and dipolar parts, and isn't given as a value. At Sb in Pd₂MnSb it was 15% too large (Phys. Rev. C 13, OSTI 7362589).", "The isomer shift is against CaSnO₃ or SnO₂, from the density at the nucleus by a straight line that is fitted to the measured shifts of 27 sites. How well it ranks similar crystals hasn't been tested.", "Spin–orbit coupling is left out, which can move the gradients at and beside Sn. In our tests it moved some heavy elements' by next to nothing, and Bi's in Bi₂Se₃ by over half.", "The gradients are those of the magnetic state, whose order, uneven filling of the orbitals or slight distortion can give a site a gradient or an asymmetry that the structure's symmetry forbids.", "The remaining notes are on the crystal's structure and ground state.", "r²SCAN can give a metal moments that are too large, or that the real one lacks, and can choose the wrong order."], "structure": {"cell": {"a": 5.163, "b": 10.245, "c": 3.769}, "sites": [["Mn", "4g", 0.2071, 0.1373, 0], ["Ni", "2b", 0, 0, 0.5], ["Ni", "4g", 0.2317, 0.376, 0], ["Ni", "4h", 0.0375, 0.7541, 0.5], ["Sn", "2d", 0, 0.5, 0.5]], "relaxed_in": "r²SCAN", "starting_structure": "a guess, made by putting other elements into a known structure and scaling its cell"}, "values": {"sites": {"Sn": {"isomer_shift_mm_per_s": 1.44, "quadrupole_splitting_mm_per_s": 0.14, "Vzz_1e21_V_per_m2": -1.69, "asymmetry": 0.32, "Vzz_axis": "along c", "contact_hyperfine_field_T": null}}}, "ground_state": {"method": "r²SCAN", "program": "dft", "energy_above_hull_meV_per_atom": 42, "magnetic_order": "ferromagnetic"}, "notes_on_the_results": {"notes": ["At Sn the calculation gives a contact hyperfine field of +9.8 T, counted as positive along the crystal's net spin moment.", "By Löwdin's projections, Sn's valence shell holds 1.47 s and 3.34 p electrons, of which the p orbital along the axis of Vzz holds 1.12 electrons, and the two across it 1.11 each on average. These counts move charge from anions to cations, so they compare only between sites with like neighbours, and to about 0.03 electron. In our tests an imbalance of under 0.2 electron followed the gradient poorly. In a few test crystals an s electron was worth about +3.6 mm/s of shift, and a p electron −0.4."]}, "run_times": {"this_property": ["r²SCAN single point with electric field gradients, 2 runs (16 atoms, spin-polarised): 87 s (440 k-points) and 4.1 min (980 k-points) on 16 vCPUs (Intel Xeon).", "r²SCAN single point (16 atoms, 440 k-points, spin-polarised): 97 s on 16 vCPUs (Intel Xeon).", "Together these used 1.9 vCPU-hours."]}}